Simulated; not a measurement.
{"formula": "LaMo(PO4)2", "space_group": "P-3m1", "property": "dielectric response", "method": {"name": "r²SCAN+U (U = 2.7 eV on Mo) finite displacements for the vibrations and the Born charges, by forces and Berry phases, and HSE06 perturbation theory for the electronic permittivity, at 0 K, in its magnetic order and averaged over that order's domains", "program": "dft", "known_error": "In our tests of this method on magnetic insulators in which HSE06 gave a value, most of them with a U, the electronic permittivity was typically 5% from the measured one (12 crystals, whose mean errors reached 10%), and the static one typically 7% (15, many measured at room temperature, whose mean errors reached 21%), but no tested crystal had a moment on a 4d or 5d metal."}, "notes": ["Perturbation theory here doesn't take r²SCAN with spin, so the electronic permittivity is HSE06's, on the same structure.", "The indices and the reflectance, at normal incidence, hold well below the gap and above the vibrations, and the polarisability is by Clausius and Mossotti's relation. A single permittivity is a mean over directions, and the single index and the reflectance follow from the mean electronic permittivity. The principal indices are listed lowest first, and the birefringence is their spread.", "Tensors have x along a and y in the plane of a and b, and a Born tensor is that of the atom at its site's listed position, with a row for each direction of the field. An element's sites are numbered in the structure's order.", "The listed frequencies are harmonic, at Γ and transverse, with each degenerate set given once, and a negative one is imaginary. Stability away from Γ wasn't calculated.", "The remaining notes are on the crystal's structure and ground state.", "A non-collinear magnetic order, of which none was calculated, may be lower.", "The gap in r²SCAN+U may be too narrow, but a U on Mo or W can also open a gap in a crystal that is really a metal.", "r²SCAN+U can choose the wrong magnetic order, or give one to a crystal that really has none."], "values": {"static_permittivity": null, "electronic_permittivity": 3.17, "ionic_permittivity": null, "refractive_index": 1.78, "principal_refractive_indices": [1.769, 1.769, 1.8], "birefringence": 0.031, "reflectance_below_the_gap": 0.079, "electronic_polarisability_Å3_per_formula_unit": 16.2, "static_permittivity_tensor": null, "electronic_permittivity_tensor": [[3.13, 0, 0], [0, 3.13, 0], [0, 0, 3.24]], "born_charges_e": [{"site": "La", "mean": 4.17, "tensor": [[4.0, 0, 0], [0, 4.0, 0], [0, 0, 4.53]]}, {"site": "Mo", "mean": 3.65, "tensor": [[3.2, 0, 0], [0, 3.2, 0], [0, 0, 4.55]]}, {"site": "P", "mean": 3.88, "tensor": [[4.37, 0, 0], [0, 4.37, 0], [0, 0, 2.9]]}, {"site": "O1", "mean": -1.78, "tensor": [[-1.73, 0, 0], [0, -1.73, 0], [0, 0, -1.88]]}, {"site": "O2", "mean": -2.0, "tensor": [[-2.65, 0.99, 0.61], [0.99, -1.51, -0.35], [0.54, -0.31, -1.85]]}], "infrared_active_frequencies_cm-1": [-54, 172, 198, 248, 346, 411, 554, 579, 1030, 1033, 1082], "permittivity_that_each_adds": null, "other_optical_frequencies_cm-1": [-64, 93, 150, 246, 275, 414, 579, 592, 1033, 1058, 1139], "highest_polar_longitudinal_frequency_cm-1": 1176}, "structure": {"cell": {"a": 5.149, "c": 7.054}, "sites": [["La", "1a", 0, 0, 0], ["Mo", "1b", 0, 0, 0.5], ["P", "2d", "1/3", "2/3", 0.2252], ["O", "2d", "1/3", "2/3", 0.0093], ["O", "6i", 0.1702, 0.8298, 0.2941]], "relaxed_in": "r²SCAN+U (U = 2.7 eV on Mo)", "starting_structure": "a calculated one from the Alexandria database"}, "ground_state": {"method": "r²SCAN+U", "program": "dft", "energy_above_hull_meV_per_atom": 49, "magnetic_order": "antiferromagnetic"}, "notes_on_the_results": {"notes": ["The static permittivity is too unsure to count as a result. A vibration at Γ is imaginary, at 64i cm⁻¹, so in r²SCAN+U the crystal would distort, unless zero-point motion or heat holds it. The ions' response holds only at a minimum. Moving the atoms along the vibration at 64i cm⁻¹ would lower the space group to P-3. From the electrons and the real vibrations alone, the static permittivity would be 6.97 in the plane of a and b and 7.17 along c, with a mean of 7.04. That leaves out a polar vibration that came out imaginary or at zero, so a real crystal's value may be far higher for a field along that vibration's dipole.", "The lowest optical vibration's kinetic energy is 100% O, and the highest one's 64% O and 36% P.", "By site, the lowest vibration's kinetic energy is 100% O2.", "The structure's symmetry forbids piezoelectricity.", "For comparison, the crystal was relaxed again and calculated wholly in PBEsol, with a U of 4.38 eV on Mo. Its volume there is 1.0% smaller. Its gap on the k-mesh is then 3.54 eV. That gives a mean electronic permittivity of 3.50 and no firm static one, with the lowest vibration at 63i cm⁻¹. That relaxation, and any run in PBEsol with phonons or Berry phases, count in this record's times, but not in its values."]}, "run_times": {"this_property": ["r²SCAN+U finite-difference Γ-point phonons with their ground state (24 atoms, 36 k-points, spin-polarised): 3.1 min on 16 vCPUs (AMD EPYC).", "r²SCAN+U single point with Berry-phase polarisation, 23 runs (24 atoms, 5×5×5 k-mesh, spin-polarised): 21 to 59 s each on 16 vCPUs, summing to 15 min.", "HSE06 single point (24 atoms, 9 k-points, spin-polarised): 21 s on 16 vCPUs (AMD EPYC).", "HSE06 DFPT permittivity and Born charges with their ground state (24 atoms, 9 k-points, spin-polarised): 9.2 min on 16 vCPUs (AMD EPYC).", "PBEsol+U single point (24 atoms, 36 k-points, spin-polarised): 10 s on 4 vCPUs (AMD EPYC).", "PBEsol+U single point (24 atoms, 135 k-points, spin-polarised): 14 s on 16 vCPUs (AMD EPYC).", "PBEsol+U relaxation (24 atoms, 36 k-points, spin-polarised, 6 steps): 12 s on 16 vCPUs (AMD EPYC).", "PBEsol+U single point with band energies, 3 runs (24 atoms, 135 k-points, spin-polarised): from 16 s (bands at 30 k-points) to 27 s (bands at 91 k-points) on 16 vCPUs (AMD EPYC), summing to 63 s.", "PBEsol+U DFPT Γ-point phonons, permittivity and Born charges with their ground state (24 atoms, 36 k-points, further k-points of its own for the field's response, spin-polarised): 60 s on 16 vCPUs (AMD EPYC).", "Together these used 8.1 vCPU-hours."]}}